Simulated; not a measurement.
{"formula": "NiMn3O8", "space_group": "R-3m", "property": "orbital make-up of the electronic states", "method": {"name": "r²SCAN+U (U = 2.4 eV on Ni and 1.7 eV on Mn), with Löwdin's projections of the states", "program": "our DFT code", "known_error": "In our tests on eleven compounds of Cr to Ni, VASP's U, which acts on other orbitals than our DFT code's, gave the d states 1 to 9 points more of the valence edge, in one made the lowest empty state another band's, and moved the d states' centre up by up to 0.4 eV and the anion's p down by up to 0.6 in the five where those were compared, while another choice of orbitals often changes a share by 10 to 60% of itself."}, "notes": ["Our DFT code projects the states on free atoms' orbitals, made orthogonal by Löwdin's method, and our own script averages over energy, so counts and shares are approximate.", "A shell's centre is the mean energy of the middle 80% of its filled states, over all its element's atoms, and its marks are the means around their 10% and 90% points. Its count includes its share of the bonds, so a formally empty shell has one too.", "What a shell has below the lowest energy that is counted, as in the 2s bands of N, O and F, is left out, so its count can be short.", "Energies are from the valence-band top, and states are counted down to −12 eV. A shell may have gaps between its marks, so its centre is a mean and needn't be a level. Weight in a distant band can pull a mark far out, and the centre too.", "The U lowers the filled states of the shell that it acts on and raises the empty ones, so these figures depend on its size.", "The shares of the highest filled and the lowest empty state are means over any states that are degenerate with them. Those within 0.3 eV can differ, since a flatter band nearby can outweigh that state.", "The rest of the states lies in shells that aren't named, such as most elements' outer s, or in no orbital, as between the atoms. Most metals' empty p shells aren't projected on, so their neighbours' counts and shares take in part of that weight.", "The remaining notes are on the crystal's structure and ground state.", "In our tests on oxides, the gap in r²SCAN with a U missed measured ones by 0.5 eV on average, and was about as often too wide as too narrow.", "r²SCAN+U can choose the wrong magnetic order, or give one to a crystal that really has none."], "structure": {"cell": {"a": 5.706, "c": 13.668}, "sites": [["Ni", "3a", 0, 0, 0], ["Mn", "9d", 0.5, 0, 0.5], ["O", "6c", 0, 0, 0.2373], ["O", "18h", 0.1468, 0.8532, 0.0866]], "relaxed_in": "r²SCAN+U (U = 2.4 eV on Ni and 1.7 eV on Mn)", "starting_structure": "a calculated one from the Alexandria database"}, "values": {"filled_shells": {"Ni 3d": {"electrons_per_atom": 8.0, "centre_eV": -3.57, "lower_mark_eV": -5.5, "upper_mark_eV": -1.2}, "Mn 3d": {"electrons_per_atom": 4.8, "centre_eV": -3.59, "lower_mark_eV": -5.7, "upper_mark_eV": -1.1}, "O 2p": {"electrons_per_atom": 4.8, "centre_eV": -2.65, "lower_mark_eV": -5.2, "upper_mark_eV": -0.4}}, "shares_within_0.3_eV_of_the_valence_band_top_percent": {"O 2p": 87, "Mn 3d": 9, "Ni 3d": 3, "the rest": 2}, "shares_within_0.3_eV_of_the_conduction_band_bottom_percent": {"Ni 3d": 46, "O 2p": 41, "Mn 3d": 9, "the rest": 4}, "shares_of_the_highest_filled_state_percent": {"O 2p": 87, "Mn 3d": 11, "Ni 3d": 1, "the rest": 2}, "shares_of_the_lowest_empty_state_percent": {"Ni 3d": 50, "O 2p": 38, "Mn 3d": 6, "the rest": 5}}, "ground_state": {"method": "r²SCAN+U", "program": "our DFT code", "energy_above_hull_meV_per_atom": 122, "magnetic_order": "antiferromagnetic"}, "notes_on_the_results": {"notes": ["The remaining notes are on the crystal's structure and ground state.", "Another structure of this formula, one from the Materials Project in space group R-3m too but with its atoms arranged differently, lies 9 meV per atom below the crystal."]}, "run_times": {"this_property": ["Our DFT code, r²SCAN+U single point with density of states (24 atoms, 5×5×5 k-mesh, 12×12×12 k-mesh for the density of states, spin-polarised): 2.5 min on 16 vCPUs (Intel Xeon)."]}}